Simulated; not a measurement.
{"formula": "Nb3Ir", "space_group": "Pm-3n", "property": "sound speeds, the Debye temperature, and rough estimates of the thermal conductivity", "method": {"name": "Christoffel's equation for sound, starting from the crystal as relaxed in LAK", "program": "VASP 6.6.1", "run_in": "LAK", "by_quantity": ["Debye temperature, longitudinal speed of sound, transverse speed of sound: LAK, from the elastic constants"], "in_general": "The elastic constants, from strained cells in the ground state's own method, give the speeds and the Debye temperature. Cahill's model gives the conductivity of a glass, and Slack's formula a rough one for the crystal, with no scattering calculated and the anharmonicity guessed from Poisson's ratio. In our test on 51 measured crystals, with r²SCAN's elastic constants, Slack's was typically off by a factor of 2.6, either way. The ground state's own program gives the stresses. Our own scripts fit the elastic constants to them, and apply the published formulas."}, "values": {"longitudinal_sound_speed_of_a_polycrystal_in_km/s": 5.72, "shear_sound_speed_of_a_polycrystal_in_km/s": 3.15, "Debye_mean_of_the_sound_speeds_in_km/s": 3.48, "highest_sound_speed_in_any_direction_in_km/s": 6.19, "lowest_sound_speed_in_any_direction_in_km/s": 2.79, "acoustic_impedance_of_a_polycrystal_in_MRayl": 63.4, "Debye_temperature_from_the_elastic_constants_in_K": 398, "least_lattice_thermal_conductivity_at_300_K_by_Cahill's_model_in_W/(m_K)": 0.88, "lattice_thermal_conductivity_at_300_K_by_Slack's_formula_in_W/(m_K)": null}, "structure": {"cell": {"a": 5.207}, "sites": [["Nb", "6c", 0.25, 0, 0.5], ["Ir", "2a", 0, 0, 0]], "relaxed_in": "LAK", "starting_structure": "a measured one from the Crystallography Open Database"}, "notes_on_the_results": {"notes": ["Sound, from the elastic constants by VASP's LAK: in a polycrystal 5.72 km/s lengthwise and 3.15 in shear, from a bulk modulus of 217 GPa, a shear modulus of 110 GPa and a density of 11.08 g/cm³. Its acoustic impedance is 63.4 MRayl.", "The three waves' speeds in km/s are 6.19, 2.79 and 2.79 along a. Over all directions they range from 2.79 to 6.19.", "Debye temperature: 398 K, from a mean speed of 3.48 km/s, which is over the single crystal's directions and weights the slowest waves most.", "Cahill's model gives 0.88 W/(m K) at 300 K for the conductivity that its lattice would have as a glass, which is roughly the least that it could have.", "In LAK it is a metal, whose electrons carry and scatter heat, so Slack's estimate is left out."]}, "run_times": {"this_calculation": ["The learned potential PET-OMat, finite-difference Hessian to precondition DFT's relaxation, 2 runs (8 atoms): 7 s each on 4 vCPUs (Intel Xeon).", "VASP, LAK relaxation in a fixed cell for the elastic constants, 2 runs (8 atoms, 13×13×13 k-mesh, 3 steps): 15 to 22 min each on 32 vCPUs.", "Together these used 20 vCPU-hours."]}}